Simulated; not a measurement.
{"formula": "Cu7Cd4As", "space_group": "Pnnm", "property": "plasma frequency and Fermi velocity", "method": {"name": "r²SCAN", "program": "The DFT code and BoltzTraP2 26.3.1", "known_error": "In our tests on 28 metals, its plasma frequencies missed the measured ones by 13% in the median and were mostly too high, most of all in the magnets Fe and FeSn, at 1.7 and 2.6 times the measured."}, "notes": ["BoltzTraP2 interpolated the bands from 4860 irreducible k-points. The sums over the Fermi surface are at 300 K, without spin–orbit coupling. The plasma frequency is Drude's, unscreened. All electrons are taken to have one mean free path λ, which isn't calculated. Correlations that make electrons heavier are left out."], "values": {"plasma_frequency_eV": 4.22, "rms_fermi_velocity_1e5_m_per_s": 5.81, "resistivity_times_mean_free_path_1e-16_ohm_m2": 17.6, "lowest_plasma_frequency_eV": 4.03, "highest_plasma_frequency_eV": 4.38, "resistivity_times_mean_free_path_along_best_axis_1e-16_ohm_m2": 16.4, "resistivity_times_mean_free_path_along_worst_axis_1e-16_ohm_m2": 19.0}, "structure": {"cell": {"a": 7.125, "b": 9.851, "c": 5.063}, "sites": [["Cu", "2a", 0, 0, 0], ["Cu", "4g", 0.0182, 0.2505, 0], ["Cu", "8h", 0.239, 0.6221, 0.2552], ["Cd", "4g", 0.3414, 0.8685, 0], ["Cd", "4g", 0.406, 0.3661, 0], ["As", "2c", 0, 0.5, 0]], "relaxed_in": "r²SCAN", "starting_structure": "a measured one from the Crystallography Open Database"}, "ground_state": {"method": "r²SCAN", "program": "dft", "energy_above_hull_meV_per_atom": 22, "magnetic_order": "none"}, "notes_on_the_results": {"notes": ["The plasma frequency is 4.38 eV along b, 4.25 along c and 4.03 along a, with a root mean square of 4.22. On their own k-mesh, these sums have 0.30 states per eV and atom at the Fermi level.", "The resistivity times λ is 16.4 × 10⁻¹⁶ Ω m² along b, 17.4 along c and 19.0 along a, with a harmonic mean of 17.6."]}, "run_times": {"this_property": ["r²SCAN single point with band energies, 24 runs (24 atoms, 120 k-points): from 33 s (bands at 48 k-points) to 5.1 min (bands at 486 k-points) on 16 vCPUs, summing to 45 min.", "BoltzTraP2, band interpolation and Boltzmann transport, 5 runs (24 atoms): from 4 s (7 bands, 48 irreducible k-points) to 21 s (8 bands, 1,729 irreducible k-points) on 4 vCPUs (AMD EPYC), summing to 42 s.", "BoltzTraP2, band interpolation and Boltzmann transport (24 atoms, 8 bands, 4,860 irreducible k-points): 73 s on 32 vCPUs (AMD EPYC).", "Together these used 13 vCPU-hours."]}}